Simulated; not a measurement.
{"formula": "Ra2In2O5", "space_group": "Ima2", "property": "relaxed structure and formation energy", "method": {"name": "r²SCAN", "program": "dft", "known_error": "On oxides and halides in our tests, it missed measured formation enthalpies by 0.07 eV per atom and volumes by 1% on average."}, "notes": ["A learned potential took the relaxation's first steps, and DFT finished it. No distortion of lower symmetry was looked for, except any that an order of spins or orbitals brings, so the crystal may be unstable against one.", "The values with spin–orbit coupling rest on a further run, with no atom moved. All the others leave it out.", "The hull is built from a list of measured and predicted phases of these elements, in the same method. Most of those were relaxed by a learned potential and then loosely by DFT, which in a few left the potential's cell as it was.", "A label such as In1 counts that element's sites, in the structure's order.", "The formation energy is relative to bcc Ra, tetragonal In and O₂ molecules.", "Nearly all the compounds of Ra from which the hull is built are copies of like elements' compounds, so a missing competing phase is likelier than usual.", "Radium has no stable isotope, so this crystal is radioactive.", "The gap of an oxide of Zn, Cd, In or tetravalent Sn in r²SCAN is often half the real one."], "values": {"formation_energy_eV_per_atom": -2.219, "energy_above_hull_meV_per_atom": 10, "cohesive_energy_eV_per_atom": 4.66, "band_gap_eV": 1.16, "gap_is_direct": true, "least_direct_gap_eV": 1.16, "density_g_per_cm3": 7.9, "volume_Å3_per_atom": 17.79, "magnetic_order": "none", "formation_energy_with_spin_orbit_eV_per_atom": -2.218, "band_gap_with_spin_orbit_eV": 1.17, "least_direct_gap_with_spin_orbit_eV": 1.17, "dimensions_of_bonding": 3, "is_polar": true, "nearest_neighbours_Å": {"In–O": 2.05, "Ra–O": 2.73}, "neighbours": {"Ra": "8 O at 2.73 to 3.22 Å [1 more O at 3.50 Å]", "In1": "6 O (2 at 2.17, 2 at 2.18 and 2 at 2.34 Å) [InO₆ octahedron, angles 86 to 94°]", "In2": "4 O (2 at 2.05 and 2 at 2.07 Å) [InO₄, with angles of 102, 103, 105 and 139°]", "O1": "2 In at 2.07 Å (137° apart) and 2 Ra at 2.73 Å", "O2": "2 In at 2.17 and 2.18 Å (174° apart) and 4 Ra at 2.83 to 2.93 Å", "O3": "2 In at 2.05 and 2.34 Å (152° apart) and 3 Ra (1 at 2.77, 1 at 2.96 and 1 at 3.22 Å)"}, "shortest_distances_of_other_pairs_Å": {"Ra–In": 3.56, "Ra–Ra": 3.77, "In–In": 3.85}, "lowest_mixture_of_other_formulas": [{"formula": "Ra3In4O9", "space_group": "R-3m", "share_of_atoms": 0.593, "formation_energy_eV_per_atom": -2.178, "structure_is_by_analogy": true}, {"formula": "Ra3In2O6", "space_group": "I4/mmm", "share_of_atoms": 0.407, "formation_energy_eV_per_atom": -2.304, "structure_is_by_analogy": true}], "energy_above_that_mixture_meV_per_atom": 10}, "structure": {"cell": {"a": 16.945, "b": 6.203, "c": 6.092}, "sites": [["Ra", "8c", 0.1112, 0.0101, 0], ["In", "4a", 0, 0, 0.4961], ["In", "4b", 0.25, 0.5599, 0.0163], ["O", "4b", 0.25, 0.6521, 0.3433], ["O", "8c", 0.0064, 0.7459, 0.2497], ["O", "8c", 0.1366, 0.0491, 0.4784]], "relaxed_in": "r²SCAN", "before_relaxation": {"source": "a guess, made by putting other elements into another crystal's structure, with its cell estimated from like compounds, by learned potentials and a fit to DFT's volumes", "space_group": "Ima2", "cell": {"a": 17.051, "b": 6.22, "c": 6.101}, "sites": [["Ra", "8c", 0.1148, 0.0026, 0], ["In", "4a", 0, 0, 0.4954], ["In", "4b", 0.25, 0.54, 0.0061], ["O", "4b", 0.25, 0.6764, 0.3186], ["O", "8c", 0.0091, 0.746, 0.2487], ["O", "8c", 0.1352, 0.0592, 0.4783]]}}, "notes_on_the_results": {"notes": ["Through its 8 O, Ra shares faces with 3 Ra and 3 In, edges with 2 In, and corners with 9 Ra and 3 In. Through its 6 O, In1 shares faces with 6 Ra, edges with 2 Ra, and corners with 6 In (In–O–In 152 to 174°). Through its 4 O, In2 shares edges with 2 Ra, and corners with 6 Ra and 4 In (In–O–In 137 to 152°).", "Another structure of this formula, one built by analogy with a form of Ba₂In₂O₅, in space group C2/c, lies 21 meV per atom above the crystal.", "The relaxed crystal is itself among the listed phases, one built by analogy with a form of Ba₂In₂O₅.", "No moments survive from a start with parallel spins.", "The band gap is direct, at Γ. The valence bands are as high at the zone-boundary point k = (1, 0, 0), to within 0.01 eV. Here k is in the reciprocal axes of the conventional cell."]}, "run_times": {"relaxation_and_ground_state": ["The learned potential PET-MAD, first guess at the structure, which DFT may not use (18 atoms): 12 s on 4 vCPUs (AMD EPYC).", "r²SCAN single point, 3 runs (18 atoms): from 29 s (24 k-points) to 70 s (120 k-points) on 4 vCPUs, summing to 2.5 min.", "r²SCAN relaxation (18 atoms, 64 k-points, 9 steps): 2.1 min on 16 vCPUs (Intel Xeon).", "r²SCAN single point with band energies (18 atoms, 32 k-points, bands at 60 k-points): 40 s on 16 vCPUs (Intel Xeon).", "r²SCAN single point with band energies (18 atoms, 32 k-points, bands at 8 k-points): 51 s on 4 vCPUs (Intel Xeon).", "r²SCAN+SOC single point with band energies (18 atoms, 24 k-points, bands at 9 k-points): 2.5 min on 16 vCPUs (Intel Xeon).", "Together these used 98 vCPU-minutes."]}}